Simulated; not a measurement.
{"formula": "Cu3Si", "space_group": "Fm-3m", "property": "orbital make-up of the electronic states", "method": {"name": "r²SCAN, with Löwdin's projections of the states", "program": "our DFT code", "known_error": "In our tests on 61 crystals, our DFT code and VASP agreed within 0.05 eV on a centre and 1 point on a share nine times in ten, but another choice of orbitals often changes a share by 10 to 60% of itself, and typically moves a centre by 0.1 eV, or by 0.3 for an early metal's d and 0.7 for a metal's p."}, "notes": ["Our DFT code projects the states on free atoms' orbitals, made orthogonal by Löwdin's method, and our own script averages over energy, so counts and shares are approximate.", "A shell's centre is the mean energy of the middle 80% of its filled states, over all its element's atoms, and its marks are the means around their 10% and 90% points. Its count includes its share of the bonds, so a formally empty shell has one too.", "Energies are from the Fermi level, and states are counted down to −12 eV, or −17 for Si 3p. A shell may have gaps between its marks, so its centre is a mean and needn't be a level. Weight in a distant band can pull a mark far out, and the centre too.", "Densities of states are of both spins, and are converged to about 5%, except beside narrow peaks and in dips. Those at the Fermi level are averaged over about 0.1 eV, so beside a steep edge they take in its tail.", "The rest of the states lies in shells that aren't named, such as most elements' outer s, or in no orbital, as between the atoms. Most metals' empty p shells aren't projected on, so their neighbours' counts and shares take in part of that weight."], "caution": "The crystal's structure or ground state is in some doubt; see the notes after the results.", "values": {"filled_shells": {"Cu 3d": {"electrons_per_atom": 9.7, "centre_eV": -3.84, "lower_mark_eV": -5.4, "upper_mark_eV": -2.5}, "Si 3p": {"electrons_per_atom": 3.6, "centre_eV": -4.66, "lower_mark_eV": -7.7, "upper_mark_eV": -0.9}}, "states_at_the_fermi_level_per_eV_per_atom": 0.21, "mean_states_per_eV_per_atom_in_ranges_from_the_fermi_level": {"−1.5 to 0 eV": 0.3, "−0.3 to 0 eV": 0.23, "0 to 0.3 eV": 0.2, "0 to 1.5 eV": 0.18}, "shares_at_the_fermi_level_percent": {"Si 3p": 43, "Cu 3d": 29, "the rest": 28}, "states_at_the_fermi_level_per_eV_per_atom_of_its_element": {"Cu 3d": 0.081, "Si 3p": 0.37}}, "structure": {"cell": {"a": 5.718}, "sites": [["Cu", "4a", 0, 0, 0], ["Cu", "8c", 0.25, 0.25, 0.25], ["Si", "4b", 0.5, 0.5, 0.5]], "relaxed_in": "r²SCAN", "starting_structure": "a calculated one from the Alexandria database"}, "ground_state": {"method": "r²SCAN", "program": "our DFT code", "energy_above_hull_meV_per_atom": 69, "magnetic_order": "none"}, "notes_on_the_results": {"notes": ["Within 1.5 eV of the Fermi level the density of states, per eV and atom and averaged over about 0.1 eV, is highest (0.40) at the lower end of that range. Within 1.5 eV of the Fermi level it is lowest (0.14) at +0.95 eV.", "The remaining notes are on the crystal's structure and ground state.", "Another structure of this formula, one built by analogy in space group Pmmn, lies 57 meV per atom below the crystal."]}, "run_times": {"this_property": ["Our DFT code, r²SCAN single point with density of states (4 atoms, 11×11×11 k-mesh, 20×20×20 k-mesh for the density of states): 11 s on 4 vCPUs (AMD EPYC)."]}}